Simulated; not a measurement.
{"formula": "Sr16Mn8O29", "space_group": "P1", "property": "refractive index and optical absorption", "method": {"name": "r²SCAN+U by independent particles, moved to HSE06's gap, without excitons, local fields, phonons or spin–orbit coupling", "program": "dft", "known_error": "We have no test on magnets, and in our tests on 54 other crystals with direct gaps over 1.2 eV, it missed the refractive index measured below the gap by 3% on average."}, "notes": ["In a magnet one shift for all transitions is crude, and those within an ion's own shell, which colour many such crystals, are missing.", "The onsets share the error of HSE06's gap. In our tests on 44 magnetic insulators of 3d metals, HSE06 missed the measured gap, mostly an edge of absorption, by 0.7 eV on average, and was usually too wide.", "Coordinates of k are in the reciprocal axes of the conventional cell.", "The remaining notes are on the crystal's structure and ground state.", "In our tests on oxides, the gap in r²SCAN with a U missed measured ones by 0.5 eV on average, and was about as often too wide as too narrow.", "r²SCAN+U can choose the wrong magnetic order, or give one to a crystal that really has none."], "values": {"refractive_index_at_long_wavelengths": 2.09, "electronic_permittivity": 4.37, "refractive_index_at_589_nm": 2.2, "refractive_index_at_589_nm_by_polarisation": {"at 45° from c": 2.18, "at 20° from a": 2.18, "another way at 45° from c": 2.23}, "birefringence_at_long_wavelengths": 0.025, "birefringence_at_589_nm": 0.053, "abbe_number": null, "onset_of_direct_absorption_at_1_per_μm_eV": 2.7, "onset_above_band_gap_eV": 0.04, "onset_of_direct_absorption_at_10_per_μm_eV": 3.49, "direct_absorption_at_589_nm_per_μm": 0, "efficiency_of_an_ideal_solar_cell_0.5_μm_thick_by_direct_absorption_percent": 7.5}, "structure": {"cell": {"a": 6.829, "b": 10.244, "c": 10.803, "alpha": 90.12, "beta": 90.06, "gamma": 104.39}, "sites": [["Sr", "1a", 0, 0, 0], ["Sr", "1a", 0.0031, 0.9868, 0.5052], ["Sr", "1a", 0.1775, 0.5864, 0.2625], ["Sr", "1a", 0.1966, 0.6032, 0.765], ["Sr", "1a", 0.2336, 0.231, 0.2506], ["Sr", "1a", 0.2566, 0.2436, 0.7556], ["Sr", "1a", 0.4243, 0.8469, 0.5083], ["Sr", "1a", 0.4464, 0.8504, 0.0034], ["Sr", "1a", 0.4817, 0.493, 0.512], ["Sr", "1a", 0.5067, 0.491, 0.01], ["Sr", "1a", 0.6766, 0.0841, 0.2491], ["Sr", "1a", 0.6817, 0.1011, 0.7543], ["Sr", "1a", 0.7359, 0.7343, 0.2607], ["Sr", "1a", 0.754, 0.7502, 0.764], ["Sr", "1a", 0.9284, 0.3508, 0.0065], ["Sr", "1a", 0.9446, 0.3374, 0.5082], ["Mn", "1a", 0.2128, 0.9153, 0.253], ["Mn", "1a", 0.2171, 0.921, 0.7595], ["Mn", "1a", 0.463, 0.1677, 0.006], ["Mn", "1a", 0.4708, 0.1692, 0.5055], ["Mn", "1a", 0.7111, 0.4151, 0.2613], ["Mn", "1a", 0.7202, 0.4201, 0.755], ["Mn", "1a", 0.9581, 0.665, 0.5085], ["Mn", "1a", 0.9725, 0.6725, 0.0078], ["O", "1a", 0.081, 0.7852, 0.6406], ["O", "1a", 0.083, 0.7872, 0.3686], ["O", "1a", 0.105, 0.8057, 0.8946], ["O", "1a", 0.1811, 0.5826, 0.5182], ["O", "1a", 0.2142, 0.6006, 0.018], ["O", "1a", 0.2276, 0.2493, 0.0065], ["O", "1a", 0.2474, 0.2538, 0.4965], ["O", "1a", 0.3286, 0.0307, 0.1207], ["O", "1a", 0.3331, 0.036, 0.6332], ["O", "1a", 0.3464, 0.0525, 0.8748], ["O", "1a", 0.355, 0.0552, 0.3773], ["O", "1a", 0.4355, 0.8269, 0.2478], ["O", "1a", 0.4525, 0.8436, 0.7581], ["O", "1a", 0.471, 0.4831, 0.2682], ["O", "1a", 0.4962, 0.5072, 0.7495], ["O", "1a", 0.5781, 0.284, 0.142], ["O", "1a", 0.5889, 0.2944, 0.8905], ["O", "1a", 0.6056, 0.3056, 0.6195], ["O", "1a", 0.6988, 0.0931, 0.0047], ["O", "1a", 0.7109, 0.096, 0.4976], ["O", "1a", 0.721, 0.7375, 0.5163], ["O", "1a", 0.748, 0.7572, 0.0163], ["O", "1a", 0.8163, 0.5204, 0.4042], ["O", "1a", 0.8502, 0.549, 0.8674], ["O", "1a", 0.8532, 0.5554, 0.1361], ["O", "1a", 0.9321, 0.3286, 0.2658], ["O", "1a", 0.9616, 0.3494, 0.7485], ["O", "1a", 0.9705, 0.9831, 0.2447], ["O", "1a", 0.9809, -0.0006, 0.7562]], "relaxed_in": "r²SCAN+U (U = 1.7 eV on Mn)", "starting_structure": "a calculated one from the Materials Project"}, "ground_state": {"method": "r²SCAN+U", "program": "dft", "energy_above_hull_meV_per_atom": 0, "magnetic_order": "ferrimagnetic"}, "notes_on_the_results": {"notes": ["Every transition is moved up by 1.08 eV, which makes the least direct gap 2.69 eV, as in HSE06. The band gap in HSE06 is 2.66 eV, and without a phonon or the flip of a spin nothing is absorbed between the two.", "The transition across r²SCAN+U's least direct gap, at a point near k = (0, 0.17, −0.22), is weak: its Kane energy 2|p|²/m is 0.05 eV, as a mean over polarisations. The first transition at that point whose mean Kane energy is 1 eV or more lies 1.00 eV higher.", "Some polarisation reaches 1 per μm at 2.69 eV, and at 3.20 eV all of them do, a spread of 0.51 eV. The first polarisation lies at 47° from c and the last at 40° from a, 45° apart. In between, the strongest absorption falls back to 0.12 per μm, at 3.13 eV.", "Up to 10 eV, the mean ε₂, smoothed by 0.1 eV, has peaks of 0.38 at 2.9 eV, 3.7 at 3.9 eV, 3.8 at 6.5 eV and 3.4 at 8.3 eV.", "The mean index rises by 0.1158 from 656 to 486 nm, for an Abbe number of 10.3, which doesn't count, since the crystal absorbs at or near those wavelengths.", "Sunlight (AM1.5G) offers 4.4 mA/cm² above the band gap of 2.66 eV, of which a film 500 nm thick on a mirror, with no reflection at its front, absorbs 3.5. With only the radiative loss of a perfect absorber with that gap, a film's efficiency would be 7.5%.", "The remaining notes are on the crystal's structure and ground state.", "Its opposed Mn moments are equal, as in an antiferromagnet, and it counts as ferrimagnetic only because no symmetry relates their sites."]}, "run_times": {"this_property": ["HSE06 single point with band energies (53 atoms, 12 k-points, bands at 8 k-points, spin-polarised): 6.9 min on 32 vCPUs (Intel Xeon).", "r²SCAN+U single point with independent-particle optics (53 atoms, 64 k-points, 504 bands, k·p interpolation between the k-points, spin-polarised): 9.9 min on 32 vCPUs (Intel Xeon).", "r²SCAN+U single point with independent-particle optics (53 atoms, 64 k-points, 1 k-point for the optics, 195 empty bands, spin-polarised): 25 min on 16 vCPUs (Intel Xeon).", "Together these used 16 vCPU-hours."]}}